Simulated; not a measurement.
{"formula": "Gd3Pt4", "space_group": "R-3", "property": "plasma frequency and Fermi velocity", "method": {"name": "r²SCAN", "program": "The DFT code and BoltzTraP2 26.3.1", "known_error": "In our tests on 28 metals, its plasma frequencies missed the measured ones by 13% in the median and were mostly too high, most of all in the magnets Fe and FeSn, at 1.7 and 2.6 times the measured."}, "notes": ["BoltzTraP2 interpolated the bands from 402 irreducible k-points. The sums over the Fermi surface are at 300 K, without spin–orbit coupling. The plasma frequency is Drude's, unscreened. All electrons are taken to have one mean free path λ, which isn't calculated. Correlations that make electrons heavier are left out.", "These are the figures of the magnetic order that is given, and can change much with that order.", "The remaining notes are on the crystal's structure and ground state.", "r²SCAN can choose the wrong magnetic order in a metal."], "caution": "The crystal's structure or ground state is in some doubt; see the notes after the results.", "structure": {"cell": {"a": 13.338, "c": 5.723}, "sites": [["Gd", "18f", 0.0424, 0.2094, 0.239], ["Pt", "3a", 0, 0, 0], ["Pt", "3b", 0, 0, 0.5], ["Pt", "18f", 0.0548, 0.2747, 0.7212]], "relaxed_in": "r²SCAN", "starting_structure": "a calculated one from the Open Quantum Materials Database"}, "values": {"plasma_frequency_eV": 2.75, "rms_fermi_velocity_1e5_m_per_s": 4.16, "resistivity_times_mean_free_path_1e-16_ohm_m2": 29.4, "lowest_plasma_frequency_eV": 2.45, "highest_plasma_frequency_eV": 3.27, "resistivity_times_mean_free_path_along_best_axis_1e-16_ohm_m2": 22.0, "resistivity_times_mean_free_path_along_worst_axis_1e-16_ohm_m2": 35.3, "spin_polarisation_of_current_percent": -6}, "ground_state": {"method": "r²SCAN", "program": "dft", "energy_above_hull_meV_per_atom": 6, "magnetic_order": "ferromagnetic", "kind_of_order_is_decided_in_this_method": false}, "notes_on_the_results": {"notes": ["The plasma frequency is 2.45 eV in the ab plane and 3.27 along c, with a root mean square of 2.75.", "The resistivity times λ is 35.3 × 10⁻¹⁶ Ω m² in the ab plane and 22.0 along c, with a harmonic mean of 29.4.", "The mean plasma frequency is 1.88 eV for the majority spin and 2.00 eV for the minority spin, which add in squares. In these sums the two spins have 0.22 and 0.13 states per eV and atom, with root-mean-square velocities of 3.60 and 4.98 × 10⁵ m/s. With one relaxation time, the current's spin polarisation is 6%, in favour of the minority spin.", "The remaining notes are on the crystal's structure and ground state.", "The magnetic order is undecided, since the lowest states are too close to rank with confidence."]}, "run_times": {"this_property": ["r²SCAN single point with band energies, 8 runs (14 atoms, 320 k-points, spin-polarised): from 38 s (bands at 58 k-points) to 74 s (bands at 160 k-points) on 16 vCPUs (AMD EPYC), summing to 8.4 min.", "BoltzTraP2, band interpolation and Boltzmann transport, 3 runs (14 atoms, 11 bands): from 4 s (58 irreducible k-points) to 5 s (402 irreducible k-points) on 4 vCPUs (AMD EPYC), summing to 13 s.", "Together these used 2.3 vCPU-hours."]}}